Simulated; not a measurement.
{"formula": "LiSrCoF6", "space_group": "P2_1/c", "property": "dielectric response", "method": {"name": "r²SCAN+U (U = 2.3 eV on Co) finite displacements for the vibrations and the Born charges, by forces and Berry phases, and HSE06 perturbation theory for the electronic permittivity, at 0 K, in its magnetic order", "program": "dft", "known_error": "In our tests of this method on magnetic insulators in which HSE06 gave a value, most of them with a U, the electronic permittivity was typically 5% from the measured one (12 crystals, whose mean errors reached 10%), and the static one typically 7% (15, many measured at room temperature, whose mean errors reached 21%)."}, "notes": ["Perturbation theory here doesn't take r²SCAN with spin, so the electronic permittivity is HSE06's, on the same structure.", "The indices and the reflectance, at normal incidence, hold well below the gap and above the vibrations, and the polarisability is by Clausius and Mossotti's relation. A single permittivity is a mean over directions, and the single index and the reflectance follow from the mean electronic permittivity. The principal indices are listed lowest first, and the birefringence is their spread.", "Tensors have x along a and y in the plane of a and b, and a Born tensor is that of the atom at its site's listed position, with a row for each direction of the field. An element's sites are numbered in the structure's order.", "The listed frequencies are harmonic, at Γ and transverse, with each degenerate set given once. Stability away from Γ wasn't calculated.", "The remaining notes are on the crystal's structure and ground state.", "In our tests on five chlorides and bromides, the gap in r²SCAN with a U was up to 1.5 eV too narrow. We have tested no fluoride, whose gap may be several eV too narrow.", "r²SCAN+U can choose the wrong magnetic order, or give one to a crystal that really has none."], "caution": "The crystal's structure or ground state is in some doubt; see the notes after the results.", "structure": {"cell": {"a": 5.317, "b": 8.605, "c": 10.236, "beta": 93.13}, "sites": [["Li", "4e", 0.2085, 0.0793, 0.2525], ["Sr", "4e", 0.2514, 0.7, 0.501], ["Co", "4e", 0.2934, 0.0825, 0.7415], ["F", "4e", 0.0228, 0.0443, 0.863], ["F", "4e", 0.1127, 0.2334, 0.6364], ["F", "4e", 0.1376, 0.5833, 0.1529], ["F", "4e", 0.3842, 0.2439, 0.3476], ["F", "4e", 0.4081, 0.5965, 0.8547], ["F", "4e", 0.5137, 0.5358, 0.3646]], "relaxed_in": "r²SCAN+U (U = 2.3 eV on Co)", "starting_structure": "a measured one from the Crystallography Open Database"}, "values": {"static_permittivity": 7.45, "electronic_permittivity": 2.25, "ionic_permittivity": 5.21, "refractive_index": 1.5, "principal_refractive_indices": [1.485, 1.507, 1.508], "birefringence": 0.023, "reflectance_below_the_gap": 0.04, "electronic_polarisability_Å3_per_formula_unit": 8.2, "static_permittivity_tensor": [[7.21, 0, -0.26], [0, 7.66, 0], [-0.26, 0, 7.5]], "electronic_permittivity_tensor": [[2.25, 0, 0.03], [0, 2.27, 0], [0.03, 0, 2.22]], "born_charges_e": [{"site": "Li", "mean": 1.05, "tensor": [[1.2, -0.03, 0], [0.08, 1.17, 0.02], [0.01, 0.01, 0.78]]}, {"site": "Sr", "mean": 2.57, "tensor": [[2.5, 0.14, 0.08], [-0.2, 2.45, 0], [0.08, -0.03, 2.77]]}, {"site": "Co", "mean": 3.04, "tensor": [[3.02, 0.05, 0.07], [0.14, 3.19, 0.09], [0.07, 0.04, 2.91]]}, {"site": "F1", "mean": -1.14, "tensor": [[-1.4, 0.05, 0.47], [0.03, -0.92, -0.01], [0.38, -0.01, -1.11]]}, {"site": "F2", "mean": -1.12, "tensor": [[-1.17, 0.34, -0.43], [0.34, -1.14, 0.34], [-0.46, 0.34, -1.06]]}, {"site": "F3", "mean": -1.12, "tensor": [[-0.86, 0.18, -0.07], [0.28, -1.48, 0.52], [-0.08, 0.5, -1.02]]}, {"site": "F4", "mean": -1.07, "tensor": [[-0.91, 0.16, -0.33], [0.12, -1.25, 0.32], [-0.31, 0.27, -1.07]]}, {"site": "F5", "mean": -1.1, "tensor": [[-1.32, 0.13, 0.41], [0.12, -0.9, -0.22], [0.45, -0.24, -1.07]]}, {"site": "F6", "mean": -1.11, "tensor": [[-1.07, -0.07, -0.19], [-0.08, -1.12, -0.3], [-0.15, -0.29, -1.13]]}], "infrared_active_frequencies_cm-1": [73, 88, 88, 102, 102, 111, 112, 122, 123, 141, 143, 149, 159, 162, 165, 182, 187, 194, 197, 206, 216, 231, 236, 237, 238, 250, 257, 272, 273, 287, 303, 313, 327, 334, 344, 356, 357, 363, 378, 391, 396, 442, 444, 464, 464, 482, 490, 511, 542, 542, 566], "permittivity_that_each_adds": [0.01, 0.34, 0.18, 0.48, 0.09, 0.19, 0.18, 0.44, 0.0, 0.08, 0.06, 0.22, 0.21, 0.0, 0.02, 0.05, 0.0, 0.05, 0.09, 0.04, 0.22, 0.11, 0.01, 0.07, 0.2, 0.06, 0.2, 0.0, 0.06, 0.09, 0.03, 0.32, 0.01, 0.03, 0.02, 0.0, 0.08, 0.04, 0.07, 0.01, 0.14, 0.13, 0.08, 0.13, 0.0, 0.05, 0.19, 0.09, 0.0, 0.02, 0.02], "other_optical_frequencies_cm-1": [67, 76, 79, 80, 85, 96, 102, 108, 110, 115, 115, 128, 130, 153, 154, 160, 161, 180, 193, 200, 200, 206, 206, 217, 231, 235, 236, 239, 257, 265, 271, 276, 298, 301, 320, 330, 336, 345, 354, 365, 366, 373, 397, 399, 444, 446, 464, 475, 480, 511, 522, 540, 540, 595], "highest_polar_longitudinal_frequency_cm-1": 612}, "ground_state": {"method": "r²SCAN+U", "program": "dft", "energy_above_hull_meV_per_atom": 0, "magnetic_order": "antiferromagnetic", "kind_of_order_is_decided_in_this_method": false}, "notes_on_the_results": {"notes": ["Of the 5.21 that the ions add to the mean permittivity, 0.48 comes from the vibration at 102 cm⁻¹ (kinetic energy 62% F and 36% Sr) and 0.44 from that at 122 cm⁻¹ (70% F and 28% Sr). The lowest vibration that adds 0.1 or more is at 88 cm⁻¹ (51% F and 46% Sr), and adds 0.34. The polar vibrations' mean frequency, weighted by what each adds and taken over inverse squares, is 147 cm⁻¹.", "The lowest optical vibration's kinetic energy is 53% F, 26% Co and 18% Sr, and the highest one's 60% F, 25% Co and 15% Li.", "The structure's symmetry forbids piezoelectricity.", "For comparison, the crystal was relaxed again and calculated wholly in PBEsol, with a U of 3.32 eV on Co. Its volume there is 0.1% smaller. Its gap on the k-mesh is then 2.12 eV. That gives a mean electronic permittivity of 2.54 and a static one of 8.49, with the lowest vibration at 61 cm⁻¹. That relaxation, and any run in PBEsol with phonons or Berry phases, count in this record's times, but not in its values.", "The remaining notes are on the crystal's structure and ground state.", "The magnetic order is undecided, since the lowest states are too close to rank with confidence."]}, "run_times": {"this_property": ["r²SCAN+U finite-difference Γ-point phonons with their ground state (72 atoms, 16 k-points, spin-polarised): 2.1 h on 16 vCPUs (Intel Xeon).", "r²SCAN+U single point with Berry-phase polarisation, 55 runs (72 atoms, 36 k-points, spin-polarised): 1.8 to 8.8 min each on 16 vCPUs, summing to 3.7 h.", "HSE06 single point (72 atoms, 6 k-points, spin-polarised): 2.2 h on 16 vCPUs (Intel Xeon).", "HSE06 DFPT permittivity and Born charges with their ground state (72 atoms, 6 k-points, further k-points of its own for the field's response, spin-polarised): 30 min on 32 vCPUs (Intel Xeon).", "PBEsol+U single point, 3 runs (72 atoms, spin-polarised): from 26 s (12 k-points) to 36 s (48 k-points) on 16 vCPUs, summing to 92 s.", "PBEsol+U search for the lowest filling of the orbitals (72 atoms, 4 k-points, spin-polarised, light settings): 6.7 min on 16 vCPUs (Intel Xeon).", "PBEsol+U relaxation (72 atoms, 12 k-points, spin-polarised, 6 steps): 80 s on 16 vCPUs (Intel Xeon).", "PBEsol+U single point with band energies, 2 runs (72 atoms, 48 k-points, spin-polarised): 2.1 min (bands at 27 k-points) and 3.2 min (bands at 57 k-points) on 16 vCPUs (Intel Xeon).", "PBEsol+U DFPT Γ-point phonons, permittivity and Born charges with their ground state (72 atoms, 16 k-points, 16-point k-mesh for the field's response in a reduced basis, spin-polarised): 16 h on 32 vCPUs (Intel Xeon).", "Together these used 656 vCPU-hours."]}}